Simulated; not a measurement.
{"formula": "TiTaV2O6", "space_group": "P1", "property": "refractive index and optical absorption", "method": {"name": "r²SCAN+U by independent particles, moved to HSE06's gap, without excitons, local fields, phonons or spin–orbit coupling", "program": "dft", "known_error": "We have no test on magnets, and in our tests on 54 other crystals with direct gaps over 1.2 eV, it missed the refractive index measured below the gap by 3% on average."}, "notes": ["In a magnet one shift for all transitions is crude, and those within an ion's own shell, which colour many such crystals, are missing.", "HSE06 can hold up moments and open a false gap in a compound that is really a metal, as many with one d electron or a mixed valence are.", "The onsets share the error of HSE06's gap. In our tests on seven magnetic oxides of Ti or V, HSE06's gap was 0.9 to 2.2 eV wider than the measured one.", "The remaining notes are on the crystal's structure and ground state.", "In our tests on oxides, the gap in r²SCAN with a U missed measured ones by 0.5 eV on average, and was about as often too wide as too narrow.", "r²SCAN+U can choose the wrong magnetic order, or give one to a crystal that really has none.", "With a U, an order of the d orbitals can distort a crystal far more than it really does."], "caution": "The crystal's structure or ground state is in some doubt; see the notes after the results.", "structure": {"cell": {"a": 5.17, "b": 5.182, "c": 5.594, "alpha": 89.44, "beta": 62.53, "gamma": 60.09}, "sites": [["Ti", "1a", 0, 0, 0], ["Ta", "1a", 0.9937, 0.4996, 0.4954], ["V", "1a", 0.3836, 0.3073, 0.9068], ["V", "1a", 0.388, 0.8087, 0.4067], ["O", "1a", 0.1645, 0.6049, 0.699], ["O", "1a", 0.171, 0.7216, 0.2022], ["O", "1a", 0.4913, 0.122, 0.2115], ["O", "1a", 0.5226, 0.8819, 0.6952], ["O", "1a", 0.8875, 0.3962, 0.2108], ["O", "1a", 0.8929, 0.2248, 0.7027]], "relaxed_in": "r²SCAN+U (U = 1.4 eV on Ti and 1 eV on V)", "starting_structure": "a calculated one from the Alexandria database"}, "values": {"refractive_index_at_long_wavelengths": 2.47, "electronic_permittivity": 6.1, "refractive_index_at_589_nm": 2.9, "refractive_index_at_589_nm_by_polarisation": {"at 55° from a": 2.78, "at 33° from b": 2.96, "at 39° from c": 2.97}, "birefringence_at_long_wavelengths": 0.087, "birefringence_at_589_nm": 0.196, "abbe_number": null, "onset_of_direct_absorption_at_1_per_μm_eV": 2.24, "onset_above_band_gap_eV": 0.17, "onset_of_direct_absorption_at_10_per_μm_eV": 2.5, "direct_absorption_at_589_nm_per_μm": 0, "efficiency_of_an_ideal_solar_cell_0.5_μm_thick_by_direct_absorption_percent": 16.1}, "ground_state": {"method": "r²SCAN+U", "program": "dft", "energy_above_hull_meV_per_atom": 22, "magnetic_order": "antiferromagnetic"}, "notes_on_the_results": {"notes": ["Every transition is moved up by 0.84 eV, which makes the least direct gap 2.23 eV, as in HSE06. The band gap in HSE06 is 2.07 eV, and without phonons nothing is absorbed between the two.", "The transition across r²SCAN+U's least direct gap is weak: its Kane energy 2|p|²/m is 0.01 eV, as a mean over polarisations. No transition at that point up to 3.0 eV higher has a mean Kane energy of 1 eV.", "The polarisations' onsets lie close together: their spread, from where one reaches 1 per μm to where all do, is 0.03 eV.", "Up to 9 eV, the mean ε₂, smoothed by 0.1 eV, has peaks of 7.8 at 3.0 eV, 1.5 at 5.0 eV and 4.8 at 7.1 eV.", "The mean index rises by 0.7287 from 656 to 486 nm, for an Abbe number of 2.6, which doesn't count, since the crystal absorbs at or near those wavelengths.", "Sunlight (AM1.5G) offers 13.0 mA/cm² above the band gap of 2.07 eV, of which a film 500 nm thick on a mirror, with no reflection at its front, absorbs 9.9 by direct transitions. With only the radiative loss of a perfect absorber with that gap, a film's efficiency would be 16.1%.", "The remaining notes are on the crystal's structure and ground state.", "The crystal's relaxation began in space group R3 with 10 atoms in the primitive cell, and didn't keep that symmetry.", "The lowest calculated mixture of competing phases rests on the fitted energy of V, with which that metal's compounds are usually off by 0.1 eV for each of its atoms, and seldom by over 0.3. Alloys and other metal-rich compounds of V are left out in r²SCAN+U, and one of them might lower the mixture."]}, "run_times": {"this_property": ["HSE06 single point with band energies (20 atoms, 32 k-points, bands at 4 k-points, spin-polarised): 94 s on 16 vCPUs (AMD EPYC).", "r²SCAN+U single point with independent-particle optics (20 atoms, 192 k-points, 48-point k-mesh for the optics, 179 bands, k·p interpolation between the k-points, spin-polarised): 2.0 min on 16 vCPUs (AMD EPYC).", "r²SCAN+U single point with independent-particle optics (20 atoms, 192 k-points, 1 k-point for the optics, 65 empty bands, spin-polarised): 2.6 min on 16 vCPUs (AMD EPYC).", "Together these used 99 vCPU-minutes."]}}